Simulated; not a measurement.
{"formula": "CsLuNiO3", "space_group": "Cmcm", "property": "effective masses", "method": {"name": "r²SCAN+U without spin–orbit coupling or phonons, as the bare bands' conductivity masses, averaged over each edge's carriers at 300 K", "program": "The DFT code and BoltzTraP2 26.3.1"}, "notes": ["A carrier's mass is the harmonic mean over directions.", "The distance to the next band is the least at one k-point, among the states within 0.1 eV of the edge.", "The masses are averaged over magnetic domains.", "r²SCAN puts lutetium's filled 4f level too high, so it may form the valence top here or mix into it, where a real crystal's doesn't.", "The moments are held in their order, which a real crystal may have lost at 300 K. Another order, even of nearly the same energy, can halve or double a heavy mass.", "These masses can depend strongly on the U, and with the same U two codes differed by a quarter in one of our tests. Real carriers in such a crystal may hop as small polarons, which are left out.", "The remaining notes are on the crystal's structure and ground state.", "In our tests on oxides of divalent Mn or Ni, the gap in r²SCAN with a U was mostly too narrow, by up to 1.8 eV.", "r²SCAN+U can choose the wrong magnetic order, or give one to a crystal that really has none."], "caution": "Some of these results are doubtful; see the notes after them.", "structure": {"cell": {"a": 3.46, "b": 13.51, "c": 8.969}, "sites": [["Cs", "4c", 0, 0.2847, 0.25], ["Lu", "4a", 0, 0, 0], ["Ni", "4c", 0, 0.5619, 0.25], ["O", "4c", 0, 0.9812, 0.25], ["O", "8f", 0, 0.3983, 0.5445]], "relaxed_in": "r²SCAN+U (U = 2.4 eV on Ni)", "starting_structure": "a calculated one from the Open Quantum Materials Database"}, "values": {"electron_mass_mₑ": 6.1, "electron_masses_by_direction_mₑ": {"along a": 3.0, "along b": 9.0, "along c": 20}, "electron_density_of_states_mass_mₑ": 6.1, "effective_density_of_conduction_states_at_300_K_per_cm3": 3.8e+20, "distance_to_the_next_conduction_band_of_its_spin_eV": 0.0, "hole_mass_mₑ": 3.9, "hole_masses_by_direction_mₑ": {"along c": 1.8, "along a": 7.0, "along b": 14}, "hole_density_of_states_mass_mₑ": 4.1, "effective_density_of_valence_states_at_300_K_per_cm3": 2e+20, "distance_to_the_next_valence_band_of_its_spin_eV": 0.1}, "ground_state": {"method": "r²SCAN+U", "program": "dft", "energy_above_hull_meV_per_atom": 78, "magnetic_order": "antiferromagnetic"}, "notes_on_the_results": {"notes": ["The magnetic cell is twice as large as the crystal's primitive cell. That folds the bands, so the next band can be the same one, brought from another wavevector."], "on_the_method": {"known_error": "We have no test on magnets or on bands as narrow as its electrons' and holes', whose masses depend strongly on the functional and the U, and whose real carriers often hop as small polarons."}}, "run_times": {"this_property": ["r²SCAN+U single point with band energies, 8 runs (24 atoms, 120 k-points, spin-polarised): from 62 s (bands at 44 k-points) to 2.3 min (bands at 160 k-points) on 16 vCPUs, summing to 14 min.", "BoltzTraP2, band interpolation and Boltzmann transport (24 atoms, 20 bands, 546 irreducible k-points): 9 s on 4 vCPUs (AMD EPYC).", "Together these used 3.9 vCPU-hours."]}}